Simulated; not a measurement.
{"material": "amorphous SiO₂/largely crystalline HfO₂ with an oxide layer of 50% Dy and 50% Ge", "family": "dipole layers between amorphous silica and largely crystalline hafnia", "design": {"dopant": "Ge", "codopant": "Dy", "share": 50}, "added_cations_1e14_per_cm2": {"Dy": 3.63, "Ge": 3.63}, "method": "Learned potentials made this structure. NEP89 quenched the two films, and PET-MAD relaxed them, and then, with every mass set to 25 u, melted the middle of the stack at 5000 K, held it at 3200 K for 4.5 ps, cooled it to 1400 K in 9 ps and then to 100 K, and relaxed it. r²SCAN in our DFT code at 500 eV (PAW, Γ point, dipole correction) then relaxed it for up to 12 steps, towards 0.12 eV/Å. Atoms tagged 0 stayed where the potentials put them, and those tagged 2 moved as one body. The undoped stacks' and crystalline oxides' values were calculated beforehand in our DFT code, with the same PAW files. A threshold shift is the vacuum step of a blank, which is the same stack with a layer of HfO₂, less this stack's. The learned potential is poor for open 4f shells, so it melted Y in place of Dy, and only the DFT relaxation tells the two apart. There Dy is trivalent, with its 4f electrons held in the core, so their levels are left out of the gap.", "check_against_measurements": "This method missed its check: for six elements, differences between mean shifts were 0.32 V off, where 0.25 was allowed and predicting no change gives 0.44. That supports a large change's direction, and not its size. The other quantities are unchecked. Measured with Dy alone, in other stacks: about −0.25 V from a 1 nm cap, of which an unknown share reached the interface (Van Elshocht et al., Journal of Vacuum Science and Technology B 27, 209, 2009). No measured shift was compared for Ge.", "limits": "There is no silicon channel, gate metal or fixed charge, and the layer was put at the interface by hand. The potentials have no explicit long-range electrostatics. PET-MAD's energies favour large dipoles more than r²SCAN's do, so it probably exaggerates differences between layers. The slab's free faces can set its gap. The melt's height is fixed by an assumed volume for each oxide, which the added thickness mostly repeats.", "note": "This is one small glass. Its step scatters from glass to glass by 0.6 to 1.2 V, depending on the layer, so only the mean of many is a prediction. A state's shares are as our DFT code divides it among the atoms, and another division would give other shares.", "caution": "Some of these results are doubtful; see the notes after them.", "zero_of_the_shifts": "The blank only adds HfO₂ to HfO₂, which should shift nothing, yet its vacuum step lies 0.26 ± 0.05 V from that of the stack with no layer, for an unknown cause. So the zero of these shifts is unsure by about that much, and those from the blank were mostly more negative than the measured ones. This layer's mean shift is negative from the blank and positive from the stack with no layer, so the calculation doesn't show which way it moves a threshold.", "threshold_shift_of_all_cells_V": {"mean": -0.188, "standard_error": 0.068, "cells": 127, "mean_from_the_stack_with_no_layer": 0.074}, "r2SCAN": {"vacuum_step_hafnia_less_silica_eV": -1.885, "slab_gap_eV": 3.882, "highest_filled_state_shares": {"O": 0.94, "Si": 0.03, "Hf": 0.0, "Ge": 0.0, "Dy": 0.01}, "lowest_empty_state_shares": {"O": 0.39, "Si": 0.0, "Hf": 0.59, "Ge": 0.01, "Dy": 0.01}, "threshold_shift_V": -0.042, "largest_force_left_eV_per_angstrom": 0.159, "dopants": {"Dy": {"effective_coordination_number": 5.59, "oxygen_bond_angstrom": 2.259, "share_of_its_oxygens_on_Si": 0.25, "share_of_its_oxygens_on_Hf": 0.7}, "Ge": {"effective_coordination_number": 4.18, "oxygen_bond_angstrom": 1.778, "share_of_its_oxygens_on_Si": 0.27, "share_of_its_oxygens_on_Hf": 0.53}}, "Si_O_Si_bridges": 43, "oxygens_on_one_Si": 10, "O_O_bonds": 0}, "structure_from_the_learned_potentials": {"cell_angstrom": [10.5, 10.5, 29.0], "elements": "O O O O Si O O Si Si Si O O Si O O O O Si Si O O O O O Si Si O Si O O O O O Si Si Si O Si Si Si Si O O O O O O Si O O O O O O O O O O Si Si Si O O Si O O Si O O O Si O O O O O Hf O O Hf O O O O Hf O O O O O O O Hf O Hf O Hf O O Hf O O Hf Hf Hf Hf O Hf Hf O O Hf O O Hf O O O O O O Hf Hf O Hf O O O O O Hf Hf Hf O O Hf O Hf O O Hf O O O O O O O O Ge Dy O O Dy O O Dy O O Ge O Ge O Ge Dy O", "tags": "1011010000011000100100010110010101111111100011011001010111101110100100012111122221221221111122111222111211122112121221212111211212122222122112221111111111111111111111", "positions_angstrom": [[1.86, 9.539, 10.049], [8.428, 9.501, 7.386], [1.218, 2.326, 9.603], [10.21, 7.44, 14.675], [6.46, 1.243, 5.91], [8.767, 8.091, 12.099], [7.334, 5.438, 5.627], [0.918, 10.482, 6.424], [5.293, 10.36, 8.154], [8.407, 6.592, 6.085], [3.147, 2.494, 5.993], [9.6, 4.714, 13.038], [7.377, 8.247, 11.259], [2.041, 4.934, 5.963], [6.105, 4.55, 7.876], [6.341, 0.931, 7.502], [5.208, 0.13, 9.748], [0.314, 2.493, 8.236], [7.405, 8.448, 8.082], [1.847, 8.902, 12.605], [0.814, 1.424, 7.146], [8.409, 8.034, 5.254], [5.873, 8.886, 7.693], [4.969, 5.167, 10.131], [0.693, 5.272, 6.831], [4.94, 9.115, 12.474], [5.734, 1.876, 11.911], [3.574, 0.929, 6.038], [9.287, 2.164, 8.63], [5.252, 2.673, 9.514], [3.861, 0.274, 7.514], [4.082, 8.439, 11.273], [2.281, 0.068, 5.526], [0.492, 9.341, 9.19], [2.486, 8.496, 11.135], [0.528, 4.884, 12.202], [7.438, 5.713, 14.231], [0.849, 6.566, 9.647], [9.022, 1.251, 9.932], [7.93, 4.546, 13.246], [1.268, 10.327, 13.213], [7.872, 6.982, 7.577], [10.147, 10.115, 5.475], [5.003, 0.852, 5.24], [6.474, 9.394, 11.976], [10.39, 7.867, 9.508], [0.218, 3.897, 7.495], [5.91, 1.474, 10.378], [1.461, 0.926, 12.035], [9.927, 5.966, 6.06], [1.153, 6.205, 8.058], [6.439, 6.953, 11.352], [7.592, 0.254, 5.249], [2.153, 7.031, 10.497], [3.555, 4.084, 8.003], [7.47, 1.141, 10.158], [5.676, 6.557, 17.706], [7.135, 4.574, 11.798], [0.817, 2.127, 11.19], [6.264, 4.364, 6.245], [5.809, 5.491, 11.486], [9.868, 10.386, 9.687], [0.213, 5.465, 10.688], [4.898, 4.13, 8.917], [9.698, 1.972, 11.224], [6.743, 2.852, 5.795], [3.355, 4.049, 6.378], [1.267, 3.452, 11.978], [0.94, 9.397, 7.628], [4.732, 4.597, 5.689], [8.635, 9.6, 5.777], [7.593, 8.547, 9.685], [4.484, 9.584, 21.945], [8.419, 7.785, 20.128], [0.538, 4.242, 19.452], [5.888, 4.41, 19.32], [2.012, 1.983, 16.106], [7.253, 0.837, 23.705], [1.955, 9.582, 21.739], [0.713, 2.584, 23.327], [7.253, 7.84, 23.716], [8.294, 4.431, 20.105], [7.253, 4.332, 23.711], [4.81, 4.338, 23.753], [7.069, 2.719, 19.62], [4.81, 7.832, 23.756], [4.489, 2.586, 21.94], [5.846, 7.744, 19.994], [8.067, 0.765, 19.977], [9.676, 4.272, 16.243], [2.666, 2.983, 17.84], [3.049, 9.493, 18.097], [5.958, 2.584, 23.334], [9.732, 9.583, 21.948], [3.515, 4.552, 14.001], [3.042, 4.368, 20.086], [9.489, 4.494, 18.116], [4.811, 0.836, 23.756], [7.204, 6.092, 21.756], [5.957, 9.584, 23.337], [5.462, 1.989, 18.638], [3.108, 7.843, 20.145], [9.447, 0.7, 18.029], [0.708, 6.084, 23.33], [1.772, 2.658, 19.606], [1.631, 9.631, 19.549], [5.834, 9.159, 16.274], [3.37, 7.834, 22.224], [5.953, 6.085, 23.337], [3.784, 1.013, 16.701], [0.572, 0.955, 19.655], [8.617, 7.836, 22.238], [3.179, 0.901, 19.88], [7.203, 9.586, 21.752], [6.95, 6.081, 19.556], [4.487, 6.086, 21.937], [10.065, 4.338, 23.758], [8.546, 2.638, 18.278], [2.006, 7.837, 23.703], [5.372, 9.878, 18.83], [9.733, 6.088, 21.944], [1.754, 6.049, 19.569], [7.107, 9.419, 19.701], [0.239, 9.496, 18.031], [3.373, 4.335, 22.222], [8.253, 9.295, 18.097], [0.387, 6.223, 17.806], [1.96, 2.587, 21.739], [3.09, 6.33, 18.12], [2.006, 4.331, 23.696], [4.387, 7.941, 18.578], [3.375, 0.834, 22.222], [8.621, 4.336, 22.236], [10.066, 0.836, 23.756], [9.736, 2.588, 21.944], [0.712, 9.582, 23.329], [0.397, 1.666, 17.059], [8.623, 0.835, 22.234], [2.006, 0.832, 23.693], [4.923, 8.212, 13.866], [9.687, 7.797, 18.458], [1.957, 6.091, 21.743], [10.064, 7.832, 23.76], [7.208, 2.59, 21.75], [4.331, 5.418, 15.544], [8.329, 6.178, 18.077], [1.989, 3.731, 15.198], [4.735, 5.353, 12.677], [0.609, 7.8, 19.888], [7.197, 10.115, 15.642], [4.138, 10.091, 14.986], [1.6, 5.543, 13.251], [8.372, 0.637, 16.326], [6.065, 6.952, 15.291], [4.197, 10.456, 12.927], [6.169, 0.688, 14.611], [0.457, 5.567, 15.3], [1.976, 0.388, 14.611], [10.189, 10.062, 13.537], [6.031, 2.147, 13.596], [4.529, 2.83, 14.196], [9.32, 8.54, 13.724], [7.508, 3.061, 13.84], [4.259, 0.691, 18.398], [4.308, 4.569, 17.784], [7.828, 8.763, 14.682]]}, "structure_after_r2SCAN": {"cell_angstrom": [10.5, 10.5, 29.0], "elements": "O O O O Si O O Si Si Si O O Si O O O O Si Si O O O O O Si Si O Si O O O O O Si Si Si O Si Si Si Si O O O O O O Si O O O O O O O O O O Si Si Si O O Si O O Si O O O Si O O O O O Hf O O Hf O O O O Hf O O O O O O O Hf O Hf O Hf O O Hf O O Hf Hf Hf Hf O Hf Hf O O Hf O O Hf O O O O O O Hf Hf O Hf O O O O O Hf Hf Hf O O Hf O Hf O O Hf O O O O O O O O Ge Dy O O Dy O O Dy O O Ge O Ge O Ge Dy O", "tags": "1011010000011000100100010110010101111111100011011001010111101110100100012111122221221221111122111222111211122112121221212111211212122222122112221111111111111111111111", "positions_angstrom": [[1.758, 9.537, 10.044], [8.428, 9.501, 7.386], [1.222, 2.358, 9.587], [9.819, 7.813, 15.024], [6.46, 1.243, 5.91], [8.633, 8.076, 12.158], [7.334, 5.438, 5.627], [0.918, 10.482, 6.424], [5.293, 10.36, 8.154], [8.407, 6.592, 6.085], [3.147, 2.494, 5.993], [9.446, 4.707, 12.884], [7.298, 8.271, 11.224], [2.041, 4.934, 5.963], [6.105, 4.55, 7.876], [6.341, 0.931, 7.502], [5.178, 0.129, 9.742], [0.314, 2.493, 8.236], [7.405, 8.448, 8.082], [1.668, 8.92, 12.591], [0.814, 1.424, 7.146], [8.409, 8.034, 5.254], [5.873, 8.886, 7.693], [4.861, 5.188, 10.105], [0.693, 5.272, 6.831], [4.786, 9.173, 12.37], [5.745, 1.764, 11.933], [3.574, 0.929, 6.038], [9.287, 2.164, 8.63], [5.23, 2.691, 9.559], [3.861, 0.274, 7.514], [3.944, 8.458, 11.182], [2.281, 0.068, 5.526], [0.414, 9.349, 9.161], [2.347, 8.49, 11.122], [0.349, 4.912, 12.032], [7.364, 5.774, 14.075], [0.741, 6.574, 9.592], [8.977, 1.266, 9.918], [7.782, 4.513, 13.182], [1.016, 10.357, 13.089], [7.872, 6.982, 7.577], [10.147, 10.115, 5.475], [5.003, 0.852, 5.24], [6.343, 9.382, 11.921], [10.289, 7.876, 9.441], [0.218, 3.897, 7.495], [5.876, 1.463, 10.384], [1.351, 0.942, 11.945], [9.927, 5.966, 6.06], [1.153, 6.205, 8.058], [6.428, 6.94, 11.192], [7.592, 0.254, 5.249], [1.986, 7.02, 10.527], [3.555, 4.084, 8.003], [7.432, 1.152, 10.126], [5.424, 6.647, 17.283], [6.987, 4.515, 11.733], [0.758, 2.18, 11.141], [6.264, 4.364, 6.245], [5.745, 5.526, 11.417], [9.82, 10.4, 9.697], [0.03, 5.423, 10.513], [4.898, 4.13, 8.917], [9.641, 2.045, 11.187], [6.743, 2.852, 5.795], [3.355, 4.049, 6.378], [1.199, 3.52, 11.926], [0.94, 9.397, 7.628], [4.732, 4.597, 5.689], [8.635, 9.6, 5.777], [7.601, 8.612, 9.678], [4.199, 9.897, 21.33], [8.154, 8.137, 19.446], [0.256, 4.519, 18.918], [5.623, 4.75, 19.071], [1.745, 2.193, 15.74], [6.968, 1.15, 23.09], [1.67, 9.895, 21.124], [0.428, 2.897, 22.712], [6.968, 8.153, 23.101], [8.067, 4.744, 19.504], [6.968, 4.646, 23.096], [4.524, 4.651, 23.138], [6.802, 3.096, 19.082], [4.524, 8.145, 23.141], [4.203, 2.899, 21.325], [5.542, 8.093, 19.36], [7.788, 1.055, 19.325], [9.445, 4.443, 15.713], [2.531, 3.122, 17.415], [2.597, 9.525, 17.343], [5.673, 2.898, 22.718], [9.446, 9.896, 21.333], [3.318, 4.639, 13.722], [2.762, 4.679, 19.487], [9.222, 4.751, 17.567], [4.526, 1.15, 23.141], [6.919, 6.406, 21.14], [5.671, 9.897, 22.722], [5.187, 2.558, 17.988], [2.81, 8.202, 19.535], [9.148, 1.093, 17.544], [0.423, 6.398, 22.714], [1.346, 2.846, 19.014], [1.341, 9.819, 18.908], [5.346, 9.076, 16.178], [3.085, 8.147, 21.609], [5.667, 6.398, 22.722], [3.505, 1.217, 16.266], [0.258, 1.129, 19.259], [8.332, 8.149, 21.623], [2.869, 1.19, 19.299], [6.918, 9.899, 21.136], [6.692, 6.428, 18.961], [4.202, 6.399, 21.322], [9.78, 4.651, 23.143], [8.174, 2.977, 17.669], [1.721, 8.15, 23.088], [5.018, 10.388, 18.406], [9.448, 6.401, 21.328], [1.482, 6.327, 18.965], [6.759, 9.71, 19.11], [-0.195, 9.864, 17.444], [3.088, 4.648, 21.606], [7.687, 9.428, 17.332], [0.147, 6.408, 17.225], [1.674, 2.9, 21.124], [2.834, 6.608, 17.552], [1.721, 4.644, 23.081], [4.101, 8.235, 17.89], [3.09, 1.148, 21.607], [8.336, 4.65, 21.621], [9.781, 1.149, 23.141], [9.45, 2.901, 21.329], [0.426, 9.895, 22.714], [0.205, 2.228, 16.961], [8.338, 1.149, 21.618], [1.721, 1.145, 23.078], [4.666, 8.236, 13.714], [9.41, 8.05, 17.626], [1.672, 6.404, 21.128], [9.779, 8.146, 23.145], [6.923, 2.903, 21.135], [4.07, 5.461, 15.285], [8.06, 6.424, 17.437], [1.721, 3.905, 14.859], [4.688, 5.548, 12.627], [0.285, 8.057, 19.142], [6.881, 10.104, 15.708], [3.736, 10.022, 14.856], [1.372, 5.746, 12.988], [8.148, 0.827, 15.871], [5.811, 6.914, 14.997], [4.019, 10.501, 12.817], [5.776, 0.718, 14.724], [0.244, 5.805, 14.954], [1.644, 0.469, 14.483], [9.927, 10.139, 13.365], [5.824, 2.124, 13.619], [4.285, 2.928, 13.924], [8.997, 8.704, 13.771], [7.282, 3.093, 13.867], [4.032, 1.26, 17.927], [4.068, 4.758, 17.507], [7.412, 8.868, 14.544]]}, "notes_on_the_results": {"known_limit": "Where our DFT code holds a lanthanide's 4f shell in the core, it uses pslibrary's PAW files with an added f projector. That projector was set by agreement with VASP, so a repeat in VASP isn't wholly independent. "}, "run_times": ["melt and quench of 2 cells with the learned potential PET-MAD, 64 runs (166 atoms): 1,964 to 5,375 s each on 4 vCPUs (AMD EPYC, Intel Xeon).", "r²SCAN relaxation in our DFT code, 128 runs (166 atoms): 105 to 1,311 s each on 16 vCPUs (AMD EPYC, Intel Xeon).", "HSE06 single point in our DFT code, 4 runs (166 atoms): 472 to 553 s each on 16 vCPUs (AMD EPYC)."]}